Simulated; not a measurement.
{"formula": "Ba2Sr2BiSbO", "space_group": "I4mm", "property": "band gap under pressure", "method": {"name": "r²SCAN+rVV10, from cells of slightly less and more volume with the shape and atoms relaxed, at 0 K", "program": "dft", "known_error": "In our tests of r²SCAN on nine mostly stiff crystals without moments, the gap's dE/d ln V was on average 1.0 eV from the measured one and its dE/dP 7 meV per GPa, though a soft crystal's error per GPa can be many times that."}, "notes": ["The remaining notes are on the crystal's structure and ground state.", "The ground state's two gaps alone don't show whether spin–orbit coupling has inverted the bands.", "Without spin–orbit coupling, the gap in r²SCAN+rVV10 of a compound of Pb, Bi or Po can be far wider than the real one, as it is in PbTe and Bi₂Te₃.", "With spin–orbit coupling a gap in r²SCAN+rVV10 is usually too narrow, unless the bands are inverted, so it needn't be nearer the real one than the gap without."], "caution": "Some of these results are doubtful; see the notes after them.", "values": {"gap_slope_with_pressure_meV_per_GPa": -53.9, "gap_slope_with_log_volume_eV": 2.18, "least_direct_gap_slope_with_log_volume_eV": 2.18, "hydrostatic_bulk_modulus_GPa": 40.4}, "structure": {"cell": {"a": 5.078, "c": 18.033}, "sites": [["Ba", "2a", 0, 0, 0], ["Ba", "2a", 0, 0, 0.3345], ["Sr", "4b", 0, 0.5, 0.1631], ["Bi", "2a", 0, 0, 0.798], ["Sb", "2a", 0, 0, 0.5322], ["O", "2a", 0, 0, 0.1591]], "relaxed_in": "r²SCAN+rVV10", "starting_structure": "a calculated one from the Open Quantum Materials Database"}, "ground_state": {"method": "r²SCAN+rVV10", "program": "dft", "energy_above_hull_meV_per_atom": 0, "band_gap_eV": 0.79, "band_gap_with_spin_orbit_eV": 0.37, "magnetic_order": "none"}, "notes_on_the_results": {"notes": ["With 2% less and more volume (steps of 0.02 in ln V), and the shape and atoms relaxed, the pressure changes by +0.85 and −0.76 GPa, which is a bulk modulus of 40.4 GPa. Each 1% of volume changes a by 0.28% and c by 0.44%.", "The r²SCAN+rVV10 gap changes by −44 meV when squeezed and by +43 meV when stretched, so dE/d ln V is 2.18 eV and dE/dP is −53.9 meV per GPa.", "The gap stays direct, so the least direct gap has nearly the same slope.", "Spin–orbit coupling more than halves the gap in r²SCAN+rVV10, so these values, which leave it out, may be far off."]}, "run_times": {"this_property": ["r²SCAN+rVV10 relaxation in a fixed cell, 5 runs (7 atoms, 243 k-points): from 10 s (1 step) to 21 s (5 steps) on 16 vCPUs (AMD EPYC), summing to 73 s.", "r²SCAN+rVV10 single point with band energies, 3 runs (7 atoms, 100 k-points): from 14 s to 17 s (both of those: bands at 18 k-points) on 4 vCPUs (AMD EPYC), summing to 47 s.", "Together these used 23 vCPU-minutes."]}}